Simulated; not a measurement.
{"material": "amorphous Ti₉₁Ta₉ oxide", "nominal_atomic_percent": {"O": 67.16, "Ta": 2.96, "Ti": 29.89}, "how_its_cells_were_made": "The learned potential PET-MAD-S 1.6 cooled 6 melts of about 99 atoms (starting temperature 2800 to 3200 K) at 62 to 70 K/ps, with its pressure corrected to DFT's, to 45% of their starting temperature, and then to 300 K in a few ps. VASP, in r²SCAN+rVV10 without spin, then relaxed each glass's atoms and volume at 0 K. Springs kept the hot anions from pairing. So fast a quench leaves more disorder than a real glass has, and the composition may really crystallise or unmix.", "cells": 6, "density": {"method": "The volume that VASP's r²SCAN+rVV10 gave after the learned potential's quench.", "known_error": "It was 4% from the measured density (root mean square) in 45 oxide glasses and dense films.", "g_per_cm3": 4.43}, "thermal_conductivity": {"method": "Calculated by the harmonic theory of Allen and Feldman, in r²SCAN+rVV10 without spin, by our plane-wave PAW DFT code. That relaxed each cell's atoms again at its volume, to 0.003 eV/Å, and found its force constants by perturbation theory, at 500 eV and Γ. They were interpolated to 4×4×4 wavevectors, with the long-ranged forces of the Born charges. A mode's diffusivity sums its couplings to the others by the heat flux, and we gave that sum's delta function a Gaussian's standard deviation of 1.2 to 1.3 meV, which is four spacings of the lower half of the modes. The modes have Bose–Einstein statistics, and the structure is frozen at every temperature. Anharmonicity, the long free paths of sound waves, any electrons' heat and a film's interfaces are left out.", "known_error": "It usually reads low, and it failed its check on films. For about 55 bulk oxide glasses at room temperature, it gave a median 0.8 of the measured value, and 0.65 to 1.1 for eight in ten. About a quarter of those were measured as diffusivities, which we multiplied by our own heat capacities. For 19 oxide and nitride films the median was 0.8 too, but that range was 0.5 to 1.6, and it predicted the changes between one laboratory's films no better than assuming none. In–Zn and In–Ga–Zn oxides read 0.45 to 0.75, and no oxide of Hf or Zr could be checked. Other temperatures are nearly unchecked, and the cold values can be much lower still, as Si₃N₄'s was at 100 K.", "numerical_tests": "In tests on three to fourteen oxide cells each, other k-points, a higher cutoff or HSE06 moved the value at 300 K by under 2%. Twice the atoms moved Al₂O₃'s by 2%, and SiO₂'s by −1 ± 8%. VASP's force constants, with our own sum, agreed within 3% in two cells.", "cautions": ["Some of these results are doubtful; see the notes after them."], "at_300_k_w_per_m_k": 1.14, "its_standard_error_over_the_cells": 0.04, "by_cell_at_300_k_w_per_m_k": {"1": 1.17, "2": 1.1, "3": 1.28, "4": 1.04, "5": 1.19, "6": 1.03}, "thermal_diffusivity_at_300_k_mm2_per_s": 0.431, "by_temperature_w_per_m_k": {"100 K": 0.497, "150 K": 0.738, "200 K": 0.916, "250 K": 1.04, "300 K": 1.14, "400 K": 1.25, "500 K": 1.32, "600 K": 1.36}, "notes_on_the_results": {"cautions": ["In cell 1, the Bragg reflections are near or over our limit for a glass, so there may be some crystalline order.", "In cell 5, some interpolated modes away from Γ are imaginary, and are left out."]}}, "minimum_thermal_conductivity": {"method": "Cahill and Pohl's formula, for comparison, with the speeds of sound from Voigt's averages of VASP's r²SCAN+rVV10 elastic constants. For those a learned potential proposed how the ions follow a strain.", "known_error": "For about 75 oxides and nitrides, the value at 300 K was a median 1.0 times the measured one, and 0.7 to 1.6 for eight in ten. Such cells' Young's moduli average about a fifth under the measured ones, so the speeds are probably a tenth low.", "longitudinal_and_transverse_speeds_km_per_s": [5.8, 3.15], "at_300_k_w_per_m_k": 1.1, "at_high_temperature_w_per_m_k": 1.3}, "thermodynamics": {"method": "Our harmonic sums over the same r²SCAN+rVV10 modes of our DFT code, at constant volume.", "known_error": "They weren't checked against measurements. They leave out anharmonicity, expansion, the glass transition and the configurational entropy.", "heat_capacity_j_per_g_k": {"100 K": 0.214, "150 K": 0.348, "200 K": 0.455, "250 K": 0.536, "300 K": 0.596, "400 K": 0.674, "500 K": 0.719, "600 K": 0.747}, "vibrational_entropy_at_300_k_j_per_k_and_mole_of_atoms": 17.3, "zero_point_energy_mev_per_atom": 74.4}, "vibrations": {"method": "Our sums over the same harmonic r²SCAN+rVV10 modes and Allen–Feldman diffusivities of our DFT code, with the cells pooled. A participation ratio is 1 where all atoms share a mode's energy equally.", "known_error": "They weren't checked against measurements. In four cells of various glasses, VASP's wavenumbers agreed within about 5 cm⁻¹ (root mean square). So small a cell describes the lowest band poorly, and overstates a localised mode's participation ratio.", "columns": ["per cent of the modes", "their mean diffusivity in mm²/s", "per cent of the conductivity at 300 K", "their mean participation ratio at Γ", "per cent of the infrared intensity at Γ, by the Born charges of every cell"], "by_wavenumber_per_cm": {"0 to 50": [1.0, 1.144, 3.8, 0.22, 0.1], "50 to 100": [4.4, 0.643, 9.0, 0.28, 0.8], "100 to 150": [7.0, 0.543, 11.9, 0.39, 1.5], "150 to 200": [8.2, 0.494, 12.2, 0.45, 3.5], "200 to 250": [8.9, 0.465, 12.0, 0.44, 5.9], "250 to 300": [8.8, 0.441, 10.8, 0.46, 8.3], "300 to 350": [8.0, 0.403, 8.4, 0.46, 10.6], "350 to 400": [7.7, 0.382, 7.2, 0.45, 11.7], "400 to 450": [7.3, 0.355, 6.0, 0.45, 10.7], "450 to 500": [7.4, 0.327, 5.1, 0.42, 9.9], "500 to 550": [6.8, 0.302, 4.0, 0.39, 9.4], "550 to 600": [6.1, 0.296, 3.2, 0.37, 7.7], "600 to 650": [4.8, 0.267, 2.0, 0.32, 7.2], "650 to 700": [2.8, 0.227, 0.9, 0.26, 3.4], "700 to 750": [2.1, 0.307, 0.8, 0.28, 1.8], "750 to 800": [2.7, 0.372, 1.1, 0.29, 2.2], "800 to 850": [2.3, 0.351, 0.8, 0.26, 2.3], "850 to 900": [1.9, 0.346, 0.6, 0.19, 1.8], "900 to 950": [1.5, 0.298, 0.3, 0.14, 1.1], "950 to 1000": [0.4, 0.102, 0.0, 0.06, 0.2]}}, "dielectric_response": {"method": "Perturbation theory in r²SCAN+rVV10 by our DFT code, on a shifted 2×2×2 mesh, with the ions' part from the harmonic modes at Γ. One soft mode can dominate that part in a cell, so these are medians over every cell.", "known_error": "These weren't themselves checked against measurements. In 356 oxide cells both constants were a median 2% above those of a method in VASP, whose static constant erred by about 25% against measured oxides. That one was 1.6 to 1.8 times too high for five of nine films with much La or Zr, and only 0.4 to 0.6 of the four highest measured constants, those of Nb₂O₅, SrTa₂O₆, LaLuO₃ and a bismuth borate.", "electronic_dielectric_constant": 5.62, "static_dielectric_constant": 32.8, "mean_born_charges_e": {"O": -2.68, "Ta": 6.68, "Ti": 5.39}}, "run_times": ["r²SCAN+rVV10 relaxation, perturbation theory with a field and Allen–Feldman sums in our DFT code, 6 runs (97 to 101 atoms): 323 to 699 s each on 16 vCPUs (AMD EPYC)."]}